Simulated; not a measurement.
{"formula": "Sr3Pt2Cu4", "space_group": "C2/m", "property": "plasma frequency and Fermi velocity", "method": {"name": "r²SCAN", "program": "The DFT code and BoltzTraP2 26.3.1", "known_error": "In our tests on 28 metals, its plasma frequencies missed the measured ones by 13% in the median and were mostly too high, most of all in the magnets Fe and FeSn, at 1.7 and 2.6 times the measured."}, "notes": ["BoltzTraP2 interpolated the bands from 2108 irreducible k-points. The sums over the Fermi surface are at 300 K, without spin–orbit coupling. The plasma frequency is Drude's, unscreened. All electrons are taken to have one mean free path λ, which isn't calculated. Correlations that make electrons heavier are left out."], "values": {"plasma_frequency_eV": 3.9, "rms_fermi_velocity_1e5_m_per_s": 6.51, "resistivity_times_mean_free_path_1e-16_ohm_m2": 21.9, "lowest_plasma_frequency_eV": 3.17, "highest_plasma_frequency_eV": 4.63, "resistivity_times_mean_free_path_along_best_axis_1e-16_ohm_m2": 15.6, "resistivity_times_mean_free_path_along_worst_axis_1e-16_ohm_m2": 35.4}, "structure": {"cell": {"a": 11.213, "b": 4.272, "c": 8.515, "beta": 101.81}, "sites": [["Sr", "2a", 0, 0, 0], ["Sr", "4i", 0.3297, 0, 0.3376], ["Pt", "4i", 0.3913, 0, 0.7237], ["Cu", "4i", 0.0506, 0, 0.3895], ["Cu", "4i", 0.2768, 0, 0.9457]], "relaxed_in": "r²SCAN", "starting_structure": "a calculated one from the Alexandria database"}, "ground_state": {"method": "r²SCAN", "program": "dft", "energy_above_hull_meV_per_atom": 55, "magnetic_order": "none"}, "notes_on_the_results": {"notes": ["The plasma frequency is 4.63 eV along b, 3.76 at 5° from [10−1] and 3.17 at 21° from [101], with a root mean square of 3.90. On their own k-mesh, these sums have 0.30 states per eV and atom at the Fermi level.", "The resistivity times λ is 15.6 × 10⁻¹⁶ Ω m² along b, 22.5 along [10−1] and 35.4 at 15° from [101], with a harmonic mean of 21.9."]}, "run_times": {"this_property": ["r²SCAN single point with band energies, 8 runs (9 atoms, 240 k-points): from 17 s (bands at 121 k-points) to 41 s (bands at 320 k-points) on 16 vCPUs, summing to 3.5 min.", "BoltzTraP2, band interpolation and Boltzmann transport, 4 runs (9 atoms, 5 bands): from 4 s (319 irreducible k-points) to 23 s (2,108 irreducible k-points) on 4 vCPUs (AMD EPYC), summing to 39 s.", "Together these used 59 vCPU-minutes."]}}